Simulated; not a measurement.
{"formula": "MgIn12Bi7", "space_group": "R-3", "property": "relaxed structure and formation energy", "method": {"name": "r²SCAN+rVV10", "program": "dft"}, "notes": ["DFT took every step of the relaxation. No distortion of lower symmetry was looked for, except any that an order of spins or orbitals brings, so the crystal may be unstable against one.", "The values with spin–orbit coupling rest on a further run, with no atom moved. All the others leave it out.", "The hull is built from a list of measured and predicted phases of these elements, in the same method. Most of those were relaxed by a learned potential and then loosely by DFT, which in a few left the potential's cell as it was.", "Without spin–orbit coupling, which lowers free atoms of Tl, Pb, Bi and Po, the cohesive energy is too high.", "The states at the Fermi level are averaged over about 0.1 eV.", "A label such as In1 counts that element's sites, in the structure's order.", "The formation energy is relative to hcp Mg, fcc In and rhombohedral Bi.", "Our list of phases has no other structure of this formula, so none was compared."], "caution": "Some of these results are doubtful; see the notes after them.", "structure": {"cell": {"a": 15.448, "c": 8.362}, "sites": [["Mg", "3a", 0, 0, 0], ["In", "18f", 0.035, 0.2592, 0.8019], ["In", "18f", 0.0916, 0.5742, 0.1598], ["Bi", "3b", 0, 0, 0.5], ["Bi", "18f", 0.02, 0.1929, 0.1621]], "relaxed_in": "r²SCAN+rVV10", "before_relaxation": {"source": "a calculated one from the Alexandria database", "space_group": "R-3", "cell": {"a": 15.816, "c": 8.264}, "sites": [["Mg", "3a", 0, 0, 0], ["In", "18f", 0.0257, 0.2649, 0.8075], ["In", "18f", 0.0835, 0.5634, 0.1678], ["Bi", "3b", 0, 0, 0.5], ["Bi", "18f", 0.0191, 0.1843, 0.1677]]}}, "values": {"formation_energy_eV_per_atom": 0.031, "energy_above_hull_meV_per_atom": 81, "cohesive_energy_eV_per_atom": 2.54, "band_gap_eV": 0.0, "states_at_fermi_level_per_eV_per_atom": 0.42, "unenhanced_sommerfeld_coefficient_mJ_per_K2_per_mol_of_atoms": 1.0, "density_g_per_cm3": 8.26, "volume_Å3_per_atom": 28.81, "magnetic_order": "none", "formation_energy_with_spin_orbit_eV_per_atom": 0.025, "band_gap_with_spin_orbit_eV": 0.0, "states_at_fermi_level_with_spin_orbit_per_eV_per_atom": 0.37, "dimensions_of_bonding": 3, "is_polar": false, "nearest_neighbours_Å": {"In–In": 3.08, "Mg–Bi": 3.14, "In–Bi": 3.15}, "neighbours": {"Mg": "6 Bi at 3.14 Å [octahedron, angles 77 to 103°]", "In1": "3 In (1 at 3.08, 1 at 3.21 and 1 at 3.57 Å) and 4 Bi (2 at 3.15, 1 at 3.33 and 1 at 3.49 Å)", "In2": "6 In (4 at 3.08 to 3.27 and 2 at 3.73 to 3.82 Å) and 4 Bi (1 at 3.19, 2 at 3.26 and 1 at 3.27 Å)", "Bi1": "6 In at 3.26 Å", "Bi2": "1 Mg at 3.14 Å and 7 In at 3.15 to 3.49 Å"}, "shortest_distances_of_other_pairs_Å": {"Bi–Bi": 3.92}, "lowest_mixture_of_other_formulas": [{"formula": "InBi", "space_group": "F-43m", "share_of_atoms": 0.633, "formation_energy_eV_per_atom": -0.04, "structure_is_from": "the Materials Project"}, {"formula": "In", "share_of_atoms": 0.283}, {"formula": "Mg3Bi2", "space_group": "P-3m1", "share_of_atoms": 0.083, "formation_energy_eV_per_atom": -0.31, "structure_is_from": "the Materials Project"}], "energy_above_that_mixture_meV_per_atom": 81, "lower_form_from_a_second_start": {"space_group": "R-3", "cell": {"a": 14.85, "c": 8.88}, "sites": [["Mg", "3a", 0, 0, 0], ["In", "18f", -0.0096, 0.2455, 0.8657], ["In", "18f", 0.0789, 0.5799, 0.1361], ["Bi", "3b", 0, 0, 0.5], ["Bi", "18f", -0.0272, 0.1574, 0.1933]]}}, "notes_on_the_results": {"notes": ["Started from a learned potential's guess instead, DFT relaxes the crystal into another form, with space group R-3 and 28.26 Å³ per atom, which is 8 meV per atom lower, and which the energy above the hull doesn't count.", "Neighbours in that form: Mg has 6 Bi at 3.09 Å [octahedron]. In1 has 4 Bi (3 at 3.08 to 3.20 and 1 at 3.59 Å) and 5 In (3 at 3.15 to 3.23 and 2 at 3.66 Å). In2 has 4 Bi at 3.15 to 3.51 Å and 6 In at 3.15 to 3.38 Å. Bi1 has 6 In at 3.34 Å. Bi2 has 7 In at 3.08 to 3.59 Å and 1 Mg at 3.09 Å. The shortest Bi–Bi distance is 3.74 Å and Mg–In 3.91 Å.", "The other values and the later notes are of the crystal, and not of that form.", "The InBi in the mixture lies 13 meV per atom below a measured form, which is in space group P4/nmm (COD 9008957).", "No moments survive from a start with parallel spins."], "on_the_method": {"known_error": "On compounds with a large volume per atom in our tests, it missed measured formation enthalpies by 0.06 eV per atom and volumes by 1.7% on average. Its competing phases and elements may have used any of our builds. Put on one zero, their energies agreed within 0.13 meV per atom in nine of ten, but about one magnetic run in fifty ended in another state."}}, "run_times": {"relaxation_and_ground_state": ["The learned potential PET-MAD, first guess at the structure, which DFT may not use (20 atoms): 12 s on 4 vCPUs (AMD EPYC).", "r²SCAN+rVV10 single point, 8 runs (20 atoms): from 5 s (4×4×4 k-mesh, light settings) to 37 s (200 k-points) on 16 vCPUs, summing to 2.4 min.", "r²SCAN+rVV10 relaxation, 3 runs (20 atoms): from 29 s (28 k-points, 7 steps) to 66 s (80 k-points, 11 steps) on 16 vCPUs (Intel Xeon), summing to 2.3 min.", "r²SCAN+rVV10 single point with band energies (20 atoms, 80 k-points, bands at 89 k-points): 53 s on 16 vCPUs (Intel Xeon).", "r²SCAN+rVV10 single point with density of states (20 atoms, 32 k-points, 256-point k-mesh for the density of states): 11 s on 16 vCPUs (AMD EPYC).", "r²SCAN+rVV10+SOC single point with density of states (20 atoms, 32 k-points, 256-point k-mesh for the density of states): 51 s on 16 vCPUs (Intel Xeon).", "Together these used 1.8 vCPU-hours."]}}